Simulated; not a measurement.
{"formula": "Cu2NiSn3S8", "space_group": "R-3m", "property": "magnetic ground state among collinear orders", "method": {"name": "r²SCAN", "program": "dft", "known_error": "On insulators without a U in our tests, it told rightly whether a magnet has a net moment or is an antiferromagnet in 124 of 135, missed measured ordered moments by 0.4 μB on average, and gave an order to 9 of 22 that really have none. Its competing phases and elements may have used any of our builds. Put on one zero, their energies agreed within 0.13 meV per atom in nine of ten, but about one magnetic run in fifty ended in another state."}, "notes": ["The moments are spins alone, and a site's is that within a sphere whose radius is about 0.4 of its atom's shortest bond.", "A label such as S2 counts that element's sites, in the structure's order.", "The values with spin–orbit coupling rest on a further run, with no atom moved and the spins started along c. All the others leave it out."], "caution": "Some of these results are doubtful; see the notes after them.", "values": {"magnetic_order": "antiferromagnetic", "kind_of_order_is_decided_in_this_method": true, "net_moment_μB_per_formula_unit": 0.0, "site_moments_μB": {"Ni": [1.41, -1.41], "S2": [0.06, -0.06]}, "with_spin_orbit": {"sizes_of_spin_moments_μB": {"Ni": 1.41}}, "without_it_on_the_same_k_points": {"sizes_of_spin_moments_μB": {"Ni": 1.41}}, "list_of_orders": [{"order": "the ground state's order (spins opposed in 2/3 of the Ni–Ni pairs at 7.26 Å)", "energy_meV_per_magnetic_atom": -25}, {"order": "spins opposed in 1/3 of the Ni–Ni pairs at 7.26 Å", "energy_meV_per_magnetic_atom": -20}, {"order": "spins opposed in all of the Ni–Ni pairs at 7.26 Å", "energy_meV_per_magnetic_atom": -16.6}, {"order": "parallel spins", "energy_meV_per_magnetic_atom": 0}]}, "structure": {"cell": {"a": 7.336, "c": 17.683}, "sites": [["Cu", "6c", 0, 0, 0.3849], ["Ni", "3a", 0, 0, 0], ["Sn", "9d", 0.5, 0, 0.5], ["S", "6c", 0, 0, 0.2516], ["S", "18h", 0.1569, 0.8431, 0.0811]], "relaxed_in": "r²SCAN", "starting_structure": "a calculated one from the Materials Project"}, "ground_state": {"method": "r²SCAN", "program": "dft", "energy_above_hull_meV_per_atom": 0}, "notes_on_the_results": {"notes": ["By their coarse meshes of k-points, the list's energies can be several meV off.", "Spins are opposed in 2/3 of the Ni–Ni pairs at 7.26 Å and in 2/3 at 7.34 Å. The spins form alternating (012) layers, 5.2 Å apart. With its spins parallel, the net moment is 2.00 μB per formula unit, which counts the spin outside the spheres too.", "This is the lowest state found from five collinear starts. The list's distances and energies, per Ni, are from rougher runs with fewer k-points, on the structure relaxed from parallel spins. With the full k-points, and relaxed only where that promised a gain, this state lies 25 meV per Ni below parallel spins. Relaxing this order promised next to no gain, so its structure is the one to which the parallel start relaxed. The list leaves out the state without moments, which lies at +822.", "Without a U, the gap in r²SCAN of a compound with moments on an open d shell can be several times too narrow."]}}